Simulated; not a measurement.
{"formula": "ZnInGaO4", "crystal": "ordered InGaZnO4", "space_group": "R3m", "property": "how much a point defect lowers the lattice thermal conductivity", "of": {"defect": "Ca on Ga's site", "site": "3a (0, 0, 0.4313)", "charge": -1, "unpaired_electrons": 0, "guest's_distance_from_that_site_in_r²SCAN_Å": 0.06, "masses_amu": {"Ca": 40.1, "Ga": 69.7}, "1e20_per_cm3_as_percent_of_the_atoms": 0.12}, "series": ["Defects on Ga's site in ordered InGaZnO4, at a charge of −1, as scatterers of heat", "Ca on Ga's site in ordered InGaZnO4, at each charge, as a scatterer of heat", "Ca on Ga's site in different crystals, at a charge of −1, as a scatterer of heat"], "method": {"programs": "VASP 6.6.1 for the forces, phono3py 4.13 for three-phonon scattering and the Boltzmann equation, FourPhonon 1.3 for four-phonon scattering, and our own scripts for the sum over the three lowest branches, isotope scattering (by Tamura's formula), relaxations, force constants and T-matrix", "steps": ["The defect's spin and starting structure were taken from a separate search of ours in VASP, among several structures. By that search's energies in r²SCAN, set against HSE06's band edges, this is its stable charge for Fermi levels from 0.86 to 3.03 eV above the valence-band top, in a gap of 3.03 eV.", "It was relaxed in r²SCAN in supercells of 63 and 175 sites, and from r²SCAN's structure in HSE06 and in PBEsol in 63, each at that method's own lattice constants, in a uniform background charge. Its distances and stretching constants are given for the large supercell in r²SCAN, and for the small one in the other two.", "In each of those, force constants were calculated for the guest and its first neighbours, and for any far-moved or spin-bearing atoms and their neighbours, by moves of ±0.02 Å, with symmetry used for equivalent atoms. In r²SCAN's small supercell that was done for the nearest 15 atoms, out to about the second neighbours, and every method takes the outer ones' part from there. HSE06 and PBEsol take the change from the small supercell to the large one from r²SCAN. Further out, to about 9 Å, the change in the force constants comes from the defect's strain and the pure crystal's third-order constants.", "Each phonon's rate of scattering is the T-matrix's, which holds to all orders for one defect in an endless crystal (after Mingo and others, 2010). It's averaged over the defect's orientations, multiplied by the concentration, and added to the phonon's other rates. A rate that is given for a frequency is a weighted mean over the phonons within about 12% of it, each scaled to it as the fourth power (or within about 20% and as the square, for the pure crystal's). So near a sharp resonance it can be far from the rate at that very frequency. Mass and bonds interfere, so their separate parts don't add up to the whole. A resonance here is a frequency at which one scattering channel's phase shift rises through an odd multiple of π/2, where that channel scatters as strongly as it can. It may be sharp or very broad, and is counted only if the shift goes on by at least 0.1π before it falls back. The shifts are found with the crystal's spectrum smoothed over about 0.2% of its highest frequency, so a resonance that needs a sharper feature of that spectrum, such as a flat band's edge, isn't counted. In 200 tests on coarser grids of frequencies and wavevectors, 96% gave the same result within 3%. In the others the lowest resonance moved by up to 60%, or was found on only one grid.", "The pure crystal was relaxed in each method, at 0 K and with no thermal expansion. HSE06's was relaxed in r²SCAN with the hybrid's change in the forces and stress added, as found in a supercell of 63 atoms.", "Its harmonic force constants come from moving each atom by ±0.02 Å, in r²SCAN in a supercell of 224 atoms. HSE06's and PBEsol's are those, plus the method's own difference from r²SCAN in 63 atoms. Each supercell has one k-point, away from Γ, and a cutoff of 420 eV. The dipoles' long-range part has VASP's Born charges in PBEsol, and the electronic permittivity in r²SCAN from our DFT code. It's multiplied by 1.07 in HSE06 and 0.89 in PBEsol, as fitted to their distant force constants.", "Its third- and fourth-order constants were fitted to the forces in small, randomly shaken supercells, in r²SCAN and in PBEsol. HSE06 has no fit of its own. It takes r²SCAN's, with the third order multiplied by 0.97, the ratio of the two methods' cubic forces in one shaken supercell.", "The conductivity is the lattice's alone, with three-phonon, four-phonon and natural isotope scattering, and is a mean over directions unless one is named. Relaxation times were summed over a mesh of 4,761 wavevectors, except in the three lowest branches, which our own script summed over 6,000 distinct ones that crowd towards Γ. There the three- and four-phonon rates are interpolated, with the three-phonon ones near Γ calculated on meshes two and four times as fine. For longer waves than were calculated, both are taken to fall as the square of the frequency. What the full solution of the Boltzmann equation adds to the relaxation times' result was taken from a mesh of 729 wavevectors, and the tunnelling between branches was added."], "known_error": "This method missed our pass mark against measurements at 300 K. For 11 impurities that give few free carriers, r²SCAN's added thermal resistivity is typically off by a factor of 1.6, either way, where the mark was 1.5. The worst three are off by 2.5 to 3, and the conductivity itself typically by 22%. Of 21 pairs of their samples that differ clearly, 15 are in the right order. A twelfth impurity gave no result. No oxide is in that check. It's much worse for dopants that give free carriers. For five in Si, 3C-SiC and GaN, the measured added resistivity is typically four times r²SCAN's, and can be far more, probably because the carriers' own scattering is left out. So these values aren't those of a crystal with that many free carriers. The change in the force constants is cut off beyond the nearest atoms, in every method alike. Against r²SCAN's own forces for a frozen sound wave, on ten dopants, that put the bonds' part of the scattering off by about 10% in the middle of the acoustic band, and by a typical factor of 1.5 (2.7 at worst) at the lowest frequencies tested, either way. Against published calculations of 12 defects, r²SCAN's added resistivity is within 40% for nine. For three shallow dopants it's about two to four times smaller than theirs, which we haven't explained."}, "results": {"r²SCAN": {"mean_conductivity_at_300_K_without_free_carriers_W_per_m_K": {"pure": 24.6, "1e17 per cm³": 24.6, "1e18 per cm³": 24.6, "1e19 per cm³": 24.3, "1e20 per cm³": 22.0, "1e21 per cm³": 15.1}, "defects_per_cm3_that_lower_it_by": {"a tenth": 9.3e+19, "half": "over 1e21"}, "with_1e20_defects_per_cm3": {"fall_at_300_K_percent": 11, "added_thermal_resistivity_at_300_K_m_K_per_kW": 4.8, "conductivity_at_300_K_with_part_of_the_scattering_W_per_m_K": {"the change of mass alone": 24.3, "the change of the bonds alone": 21.7}, "other_conductivities_W_per_m_K": {"across c, at 300 K": {"pure": 27.8, "with_defects": 24.6}, "along c, at 300 K": {"pure": 18.2, "with_defects": 16.9}, "at 200 K": {"pure": 43.5, "with_defects": 36.6}, "at 400 K": {"pure": 17.2, "with_defects": 15.9}, "at 600 K": {"pure": 10.6, "with_defects": 10.1}, "with boundaries that limit free paths to 20 nm, at 300 K": {"pure": 5.76, "with_defects": 5.27}, "with boundaries that limit free paths to 100 nm, at 300 K": {"pure": 10.4, "with_defects": 9.1}, "with boundaries that limit free paths to 1000 nm, at 300 K": {"pure": 17.0, "with_defects": 14.7}}, "below_which_half_of_the_heat_is_carried_by_relaxation_times_at_300_K": {"frequency_THz": {"pure": 1.7}, "free_path_nm": {"pure": 180}}, "mean_scattering_rates_of_phonons_at_300_K_per_ns": {"0.5 THz": {"by_the_defects": 0.0091, "by_their_mass_alone": 0.0011, "by_their_bonds_alone": 0.0082, "in_the_pure_crystal": 1.8}, "1 THz": {"by_the_defects": 0.15, "by_their_mass_alone": 0.017, "by_their_bonds_alone": 0.15, "in_the_pure_crystal": 8.0}, "1.5 THz": {"by_the_defects": 0.95, "by_their_mass_alone": 0.094, "by_their_bonds_alone": 0.97, "in_the_pure_crystal": 21}, "2 THz": {"by_the_defects": 5.7, "by_their_mass_alone": 0.23, "by_their_bonds_alone": 7.5, "in_the_pure_crystal": 37}, "3 THz": {"by_the_defects": 40, "by_their_mass_alone": 0.42, "by_their_bonds_alone": 50, "in_the_pure_crystal": 130}, "4 THz": {"by_the_defects": 33, "by_their_mass_alone": 1.6, "by_their_bonds_alone": 49, "in_the_pure_crystal": 170}}}, "lowest_resonance": {"frequency_THz": 2.4}, "the_guest's_neighbours": [{"to": "3 O", "distance_Å": 2.17, "stretching_constant_eV_per_Å2": 7.3}, {"to": "1 O", "distance_Å": 2.2, "stretching_constant_eV_per_Å2": 5.9}, {"to": "1 O", "distance_Å": 2.25, "stretching_constant_eV_per_Å2": 4.6}], "Ga's_neighbours_in_the_pure_crystal": [{"to": "3 O", "distance_Å": 1.92, "stretching_constant_eV_per_Å2": 7.7}, {"to": "1 O", "distance_Å": 1.95, "stretching_constant_eV_per_Å2": 5.6}, {"to": "1 O", "distance_Å": 1.97, "stretching_constant_eV_per_Å2": 5.3}], "principal_stiffnesses_against_moving_that_atom_alone_eV_per_Å2": {"Ca": [14.6, 15.1, 15.1], "Ga in the pure crystal": [17.6, 20.7, 20.7]}}, "HSE06": {"mean_conductivity_at_300_K_without_free_carriers_W_per_m_K": {"pure": 25.5, "1e17 per cm³": 25.5, "1e18 per cm³": 25.5, "1e19 per cm³": 25.2, "1e20 per cm³": 23.0, "1e21 per cm³": 16.1}, "defects_per_cm3_that_lower_it_by": {"a tenth": 1.1e+20, "half": "over 1e21"}, "with_1e20_defects_per_cm3": {"fall_at_300_K_percent": 9.6, "added_thermal_resistivity_at_300_K_m_K_per_kW": 4.2, "conductivity_at_300_K_with_part_of_the_scattering_W_per_m_K": {"the change of mass alone": 25.2, "the change of the bonds alone": 22.6}, "other_conductivities_W_per_m_K": {"across c, at 300 K": {"pure": 28.7, "with_defects": 25.7}, "along c, at 300 K": {"pure": 19.1, "with_defects": 17.8}, "at 200 K": {"pure": 44.8, "with_defects": 38.2}, "at 400 K": {"pure": 17.8, "with_defects": 16.5}, "at 600 K": {"pure": 11.0, "with_defects": 10.5}, "with boundaries that limit free paths to 20 nm, at 300 K": {"pure": 5.88, "with_defects": 5.41}, "with boundaries that limit free paths to 100 nm, at 300 K": {"pure": 10.7, "with_defects": 9.46}, "with boundaries that limit free paths to 1000 nm, at 300 K": {"pure": 17.4, "with_defects": 15.3}}, "below_which_half_of_the_heat_is_carried_by_relaxation_times_at_300_K": {"frequency_THz": {"pure": 1.7}, "free_path_nm": {"pure": 180}}, "mean_scattering_rates_of_phonons_at_300_K_per_ns": {"0.5 THz": {"by_the_defects": 0.008, "by_their_mass_alone": 0.00099, "by_their_bonds_alone": 0.0071, "in_the_pure_crystal": 1.7}, "1 THz": {"by_the_defects": 0.13, "by_their_mass_alone": 0.016, "by_their_bonds_alone": 0.12, "in_the_pure_crystal": 8.2}, "1.5 THz": {"by_the_defects": 0.72, "by_their_mass_alone": 0.087, "by_their_bonds_alone": 0.73, "in_the_pure_crystal": 20}, "2 THz": {"by_the_defects": 3.8, "by_their_mass_alone": 0.22, "by_their_bonds_alone": 4.9, "in_the_pure_crystal": 35}, "3 THz": {"by_the_defects": 42, "by_their_mass_alone": 0.32, "by_their_bonds_alone": 49, "in_the_pure_crystal": 120}, "4 THz": {"by_the_defects": 32, "by_their_mass_alone": 1.6, "by_their_bonds_alone": 47, "in_the_pure_crystal": 170}}}, "lowest_resonance": {"frequency_THz": 2.5}, "the_guest's_neighbours": [{"to": "3 O", "distance_Å": 2.15, "stretching_constant_eV_per_Å2": 7.7}, {"to": "1 O", "distance_Å": 2.19, "stretching_constant_eV_per_Å2": 5.7}, {"to": "1 O", "distance_Å": 2.24, "stretching_constant_eV_per_Å2": 4.6}], "Ga's_neighbours_in_the_pure_crystal": [{"to": "3 O", "distance_Å": 1.91, "stretching_constant_eV_per_Å2": 7.0}, {"to": "2 O", "distance_Å": 1.96, "stretching_constant_eV_per_Å2": 4.8}], "principal_stiffnesses_against_moving_that_atom_alone_eV_per_Å2": {"Ca": [14.3, 14.9, 15.0], "Ga in the pure crystal": [17.0, 20.2, 20.2]}}, "PBEsol": {"mean_conductivity_at_300_K_without_free_carriers_W_per_m_K": {"pure": 23.3, "1e17 per cm³": 23.3, "1e18 per cm³": 23.3, "1e19 per cm³": 23.0, "1e20 per cm³": 21.0, "1e21 per cm³": 14.6}, "defects_per_cm3_that_lower_it_by": {"a tenth": 1e+20, "half": "over 1e21"}, "with_1e20_defects_per_cm3": {"fall_at_300_K_percent": 10, "added_thermal_resistivity_at_300_K_m_K_per_kW": 4.8, "conductivity_at_300_K_with_part_of_the_scattering_W_per_m_K": {"the change of mass alone": 23.0, "the change of the bonds alone": 20.6}, "other_conductivities_W_per_m_K": {"across c, at 300 K": {"pure": 26.2, "with_defects": 23.4}, "along c, at 300 K": {"pure": 17.5, "with_defects": 16.2}, "at 200 K": {"pure": 41.0, "with_defects": 34.8}, "at 400 K": {"pure": 16.3, "with_defects": 15.1}, "at 600 K": {"pure": 10.2, "with_defects": 9.69}, "with boundaries that limit free paths to 20 nm, at 300 K": {"pure": 5.48, "with_defects": 5.02}, "with boundaries that limit free paths to 100 nm, at 300 K": {"pure": 9.81, "with_defects": 8.66}, "with boundaries that limit free paths to 1000 nm, at 300 K": {"pure": 16.0, "with_defects": 14.0}}, "below_which_half_of_the_heat_is_carried_by_relaxation_times_at_300_K": {"frequency_THz": {"pure": 1.6}, "free_path_nm": {"pure": 190}}, "mean_scattering_rates_of_phonons_at_300_K_per_ns": {"0.5 THz": {"by_the_defects": 0.0094, "by_their_mass_alone": 0.0012, "by_their_bonds_alone": 0.0084, "in_the_pure_crystal": 1.9}, "1 THz": {"by_the_defects": 0.16, "by_their_mass_alone": 0.018, "by_their_bonds_alone": 0.15, "in_the_pure_crystal": 8.4}, "1.5 THz": {"by_the_defects": 0.98, "by_their_mass_alone": 0.1, "by_their_bonds_alone": 1.0, "in_the_pure_crystal": 22}, "2 THz": {"by_the_defects": 8.6, "by_their_mass_alone": 0.25, "by_their_bonds_alone": 11, "in_the_pure_crystal": 40}, "3 THz": {"by_the_defects": 30, "by_their_mass_alone": 0.55, "by_their_bonds_alone": 44, "in_the_pure_crystal": 120}, "4 THz": {"by_the_defects": 40, "by_their_mass_alone": 2.6, "by_their_bonds_alone": 53, "in_the_pure_crystal": 190}}}, "lowest_resonance": {"frequency_THz": 2.3}, "the_guest's_neighbours": [{"to": "3 O", "distance_Å": 2.14, "stretching_constant_eV_per_Å2": 7.6}, {"to": "1 O", "distance_Å": 2.19, "stretching_constant_eV_per_Å2": 5.4}, {"to": "1 O", "distance_Å": 2.24, "stretching_constant_eV_per_Å2": 4.3}], "Ga's_neighbours_in_the_pure_crystal": [{"to": "3 O", "distance_Å": 1.91, "stretching_constant_eV_per_Å2": 6.9}, {"to": "1 O", "distance_Å": 1.96, "stretching_constant_eV_per_Å2": 5.1}, {"to": "1 O", "distance_Å": 1.97, "stretching_constant_eV_per_Å2": 4.8}], "principal_stiffnesses_against_moving_that_atom_alone_eV_per_Å2": {"Ca": [13.3, 14.4, 14.4], "Ga in the pure crystal": [16.3, 19.0, 19.0]}}}, "agreement": "At 300 K, 1e20 of these defects per cm³ lower the mean conductivity by 11% in r²SCAN, 9.6% in HSE06 and 10% in PBEsol. So the methods agree closely on the added resistivity, whose largest value is 1.15 times the smallest. Beside that of the Ga that it replaces, the guest's mean stiffness is 24% lower in r²SCAN, 23% lower in HSE06 and 23% lower in PBEsol. In every method the change of the bonds alone scatters more than that of mass. The lowest resonance is at 2.4 THz in r²SCAN, 2.5 THz in HSE06 and 2.3 THz in PBEsol.", "structure": {"host": {"cell_in_Å": {"r²SCAN": {"a": 3.317, "c": 25.809}, "HSE06": {"a": 3.313, "c": 25.837}, "PBEsol": {"a": 3.317, "c": 25.791}}, "sites_in_r²SCAN": [["Zn", "3a", 0.0, 0.0, -0.0004], ["In", "3a", 0.0, 0.0, 0.2153], ["Ga", "3a", 0.0, 0.0, 0.4313], ["O", "3a", 0.0, 0.0, 0.0973], ["O", "3a", 0.0, 0.0, 0.3548], ["O", "3a", 0.0, 0.0, 0.507], ["O", "3a", 0.0, 0.0, 0.9232]], "starting_structure": "a calculated one from the Materials Project"}, "the_guest's_place_in_r²SCAN_as_fractions_of_the_cell": [0.0, 0.0, 0.429], "nearby_atoms_in_r²SCAN_in_Å_from_the_guest_with_x_along_a_and_y_in_the_plane_of_a_and_b": [["Ca", 0.0, 0.0, 0.0], ["O", -1.88, 1.09, -0.02], ["O", 1.88, 1.09, -0.02], ["O", 0.0, -2.17, -0.02], ["O", 0.0, 0.0, 2.2], ["O", 0.0, 0.0, -2.25], ["Zn", -1.7, 0.98, -2.46], ["Zn", 0.0, -1.96, -2.46], ["Zn", 1.7, 0.98, -2.46], ["Ga", 1.68, -2.93, 0.05], ["Ga", 1.7, 2.92, 0.05], ["Ga", -1.7, 2.92, 0.05], ["Ga", 3.38, 0.01, 0.05], ["Ga", -3.38, 0.01, 0.05], ["Ga", -1.68, -2.93, 0.05]]}, "notes": {"on all the methods": ["These values are for this defect alone, spread at random, with no clusters or precipitates. The higher concentrations may be far more than the crystal can dissolve.", "A charged defect comes with free carriers or with other defects that balance its charge, and their own scattering is left out, as is any heat that carriers conduct. For a shallow dopant, the free carriers can scatter more than the dopant does.", "The charge's pull on the ions is included only within the supercell. In 16 tests in r²SCAN, carrying it on to 11 Å by Coulomb's law typically raised the added resistivity by about 10% (from −4 to +21%), so it's probably a little low here, unless other charges screen that pull. The rates at the lowest frequencies typically rose by half, and at most nearly threefold, while some others fell. In 56 more tests it moved the lowest resonance by over 10% in about a tenth, and at most by a factor of two.", "In r²SCAN the defect has less symmetry in the small supercell than in the large one. So where HSE06 and PBEsol split neighbours or stiffnesses that are alike in r²SCAN, that's probably their small supercell's doing.", "Spin–orbit coupling is left out.", "In r²SCAN, the added resistivity at 1e20 per cm³ changes by 0.14% without the finest mesh of wavevectors, by relaxation times, and by 3% if the second neighbours' own force constants come from the strain alone.", "The real material's atoms are disordered, which scatters phonons strongly. This ordered model conducts much better, so a defect lowers its conductivity by a larger share.", "The pure crystal's own force constants and scattering rates were calculated once beforehand, in 1,491 core-hours, which the runs below leave out.", "VASP prints its BRMIX warning once in a charged cell's first, rough run, since that starts from neutral atoms' density. That one is harmless."]}, "run_times": ["r²SCAN relaxation in VASP (63 atoms): 568 s on 16 vCPUs (Intel Xeon).", "r²SCAN force constants in VASP, 2 runs (63 atoms): 2,834 to 2,855 s each on 16 vCPUs (AMD EPYC, Intel Xeon).", "the change in the force constants, and the supercell's stability, 4 runs: 1 to 2 s each on 4 vCPUs (AMD EPYC, Intel Xeon).", "r²SCAN relaxation in VASP (175 atoms): 3,031 s on 32 vCPUs (AMD EPYC).", "r²SCAN force constants in VASP, 4 runs (175 atoms): 2,127 to 3,801 s each on 32 vCPUs (AMD EPYC, Intel Xeon).", "the T-matrix, and the Boltzmann equation in phono3py, 3 runs: 202 to 292 s each on 16 vCPUs (AMD EPYC, Intel Xeon).", "the scattering's phase shifts, for any resonances, 3 runs: 70 to 81 s each on 16 vCPUs (AMD EPYC).", "HSE06 relaxation in VASP (63 atoms): 1,333 s on 16 vCPUs (Intel Xeon).", "HSE06 force constants in VASP, 5 runs (63 atoms): 1,809 to 5,579 s each on 16 vCPUs (AMD EPYC, Intel Xeon).", "PBEsol relaxation in VASP (63 atoms): 133 s on 16 vCPUs (Intel Xeon).", "PBEsol force constants in VASP (63 atoms): 1,772 s on 16 vCPUs (AMD EPYC)."]}